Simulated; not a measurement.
{"formula": "La2GeI2", "space_group": "R-3m", "property": "point defect", "of": {"defect": "N on Ge's site"}, "method": {"name": "r²SCAN+rVV10 supercell at one k-point, searched from several starting structures in PBEsol, corrected for its size, and set against HSE06's band edges", "program": "VASP 6.6.1, with our DFT code for the band edges and the permittivity, and pydefect 0.10.1 for the correction"}, "notes": ["Charges from +1 to −1 were calculated, in a supercell of 50 atoms whose images lie 11.8 Å apart. There, at one mean-value k-point, away from Γ, VASP relaxed ten defect structures with PBEsol, and then, with r²SCAN+rVV10, the best at each charge that the defect held. A relaxation stops, often at its first step in the second functional, once it is predicted to gain under 4 meV more in the first or 8 meV in the second, and that gain is counted. One that runs out of steps may have up to 50 meV left. The size correction (after Kumagai and Oba) uses a static permittivity of 7 to 35 by axis.", "I₂ and N₂ are taken as no richer than at 1000 K and 1 bar, and all else is at 0 K.", "Only the nearest neighbours are listed, so longer bonds may be left out."], "caution": "The crystal's structure or ground state is in some doubt; see the notes after the results.", "structure": {"cell": {"a": 4.47, "c": 32.493}, "sites": [["La", "6c", 0, 0, 0.3851], ["Ge", "3a", 0, 0, 0], ["I", "6c", 0, 0, 0.2183]], "relaxed_in": "r²SCAN+rVV10", "starting_structure": "a measured one from the Crystallography Open Database"}, "values": {"host_band_gap_eV": 0.7, "stable_charges": [1, 0], "transition_levels": [{"charges": "+1/0", "above_valence_band_eV": 0.69, "below_conduction_band_eV": 0.02, "kind": "shallow donor"}], "formation_energy_with_fermi_level_at_valence_band_top_eV": {"+1": 0.91, "0": 1.6}, "formation_energy_with_fermi_level_in_mid_gap_eV": 1.26, "growth_for_these_energies": {"favours_the_defect": "most", "chemical_potentials_from_elements_at_0_K_eV": {"N": -2.24, "Ge": -0.6}, "in_equilibrium_with": ["solid La₆Ge₃I₅", "solid La₂NI₃ (structure by analogy)"]}}, "ground_state": {"method": "r²SCAN+rVV10", "program": "our DFT code", "energy_above_hull_meV_per_atom": 0, "magnetic_order": "none"}, "notes_on_the_results": {"notes": ["Aligned by the mean electrostatic potential, HSE06's valence-band top lies 0.10 eV below r²SCAN+rVV10's, and its conduction-band bottom 0.02 eV above r²SCAN+rVV10's, whose gap is 0.58 eV with the supercell's settings. These values leave out spin–orbit coupling, which narrows the ground state's gap by 0.08 eV. Unless it is said below, a deep level stays put while those edges move, so its depth changes by that edge's shift.", "The level (+1/0) is shallow: no deeper state of its electron was found by a search that began in PBEsol, and a hydrogen-like model with a calculated band mass of 0.48 free-electron masses binds it by roughly 0.016 eV.", "At a charge of +1, it has 3 La at 2.39 Å, where Ge had 6 La at 3.08 Å (of which 3 La are now 3.65 to 3.78 Å away), and lies 0.8 Å off the site.", "Much of the conduction-band bottom lies on La, whose 4f levels r²SCAN+rVV10 misplaces, so the defect's levels are less sure than usual. At a charge of −1 the extra electrons spread widely from each of the search's usual starting structures that settled in PBEsol, whose conduction band lies too low. So three distorted starting structures were relaxed again at a k-point where that band lies 0.24 eV higher. None gave a settled structure with those electrons localised in the gap. A DX centre isn't ruled out.", "The remaining notes are on the crystal's structure and ground state.", "At its size, the gap in r²SCAN+rVV10 is typically 20 to 40% too narrow, by our tests, and can be under half the real one."], "on_the_method": {"known_error": "Twenty donors' levels were 0.15 eV from measured ones on average, but the seven deeper than 0.1 eV were 0.4 off and the worst 1.4; formation energies were 0.5 eV off for Schottky and Frenkel pairs, nearly all in halides, and a like calculation of neutral oxygen vacancies was 0.8 eV off."}}, "run_times": {"this_property": ["Our DFT code, r²SCAN single point, 2 runs (5 atoms): 6 s (50 k-points) and 8 s (338 k-points) on 4 vCPUs (AMD EPYC).", "Our DFT code, r²SCAN single point with band energies, 2 runs (5 atoms, 121 k-points): 9 s (bands at 95 k-points) and 9 s (bands at 34 k-points) on 4 vCPUs (AMD EPYC).", "Our DFT code, HSE06 single point with band energies (5 atoms, 100 k-points, bands at 3 k-points): 80 s on 16 vCPUs (Intel Xeon).", "Our DFT code, r²SCAN single point with band energies (5 atoms, 98 k-points, bands at 4 k-points): 9 s on 4 vCPUs (Intel Xeon).", "Our DFT code, r²SCAN DFPT Γ-point phonons, permittivity and Born charges with their ground state (5 atoms, 338 k-points, further k-points of its own for the field's response): 88 s on 16 vCPUs (Intel Xeon).", "pydefect, finite-size charge corrections, 8 runs: 2 to 3 s each on 4 vCPUs (AMD EPYC), summing to 19 s.", "Its runs, timed or not, include those on the perfect crystal, and any on an element, but not those behind its hull of competing phases."]}}